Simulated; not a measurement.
{"formula": "Sr2HoSbO6", "space_group": "P2_1/c", "property": "large polarons", "method": {"name": "r²SCAN, by Fröhlich's model and Feynman's solution of it, from the band masses, the Born charges and the vibrations at Γ", "program": "our DFT code", "known_error": "In our tests on six simple semiconductors and halides, the electrons' coupling lay within 20% of the value that follows from measurements in five (listed by Devreese, arXiv:cond-mat/0004497) and was half of it in CuCl (whose measured phonon we took from memory), and holes, edges of d or f bands and compounds of Pb, Bi or Po weren't tested; none of those tests used our PAW files with 4f in the core."}, "notes": ["Spin–orbit coupling is left out. Where an edge is made of the levels of Sb, other than s levels, it can change that carrier's mass severalfold, and the other values change with the mass.", "With 4f held in the core, the band edges are those of the other electrons, and the real crystal may have a 4f level between them.", "Masses are in electron masses, at the polar phonons' energy from each band edge, and α is the Fröhlich coupling. The model leaves out short-range forces, which can trap a carrier whatever its α.", "Here k is in the reciprocal vectors of the cell that is given.", "The remaining notes are on the crystal's structure and ground state.", "Ho is calculated as trivalent, with its 4f electrons held in the core, so their moment and levels are left out. Its PAW file is pslibrary's, regenerated with an added f projector that was set by agreement with VASP.", "The gap in r²SCAN is usually too narrow, but the 4f levels that are left out, above all Pr's and Tb's, can really lie inside a wide gap, and make the real one narrower still.", "The ground state's values with spin–orbit coupling are our DFT code's without it, plus the changes that VASP finds in r²SCAN, since our DFT code can't add it with our PAW files that hold 4f electrons in the core."], "caution": "Some of these results are doubtful; see the notes after them.", "values": {"electron_frohlich_coupling": 2.1, "electron_polaron_binding_meV": 129, "electron_polaron_mass_m_e": 0.63, "hole_frohlich_coupling": null, "hole_polaron_binding_meV": null, "hole_polaron_mass_m_e": null, "mean_longitudinal_polar_phonon_meV": 60}, "structure": {"cell": {"a": 5.804, "b": 5.847, "c": 10.051, "beta": 125.07}, "sites": [["Sr", "4e", 0.2578, 0.0315, 0.7505], ["Ho", "2a", 0, 0, 0], ["Sb", "2d", 0.5, 0, 0.5], ["O", "4e", 0.1905, 0.0187, 0.2642], ["O", "4e", 0.2675, 0.7023, 0.038], ["O", "4e", 0.3406, 0.228, 0.04]], "relaxed_in": "r²SCAN", "starting_structure": "a calculated one from the Materials Project"}, "ground_state": {"method": "r²SCAN", "program": "our DFT code", "energy_above_hull_meV_per_atom": 0, "magnetic_order_without_4f_moments": "none"}, "notes_on_the_results": {"notes": ["ε∞ is 3.71 and ε₀ is 16.7, and 1/ε∞ − 1/ε₀, as a mean over directions, is 0.209. The longitudinal polar modes that screen most lie between 30 and 89 meV. One mean stands for them only roughly.", "Electrons, at Γ: the conductivity mass is 0.42, and α uses ⟨√m⟩² = 0.42. Summed over the polar modes, α is 2.10, and with a mean phonon of 60 meV the length √(ħ/2mω) is 12.3 Å. The polaron is bound by 129 meV, and its mass is 0.63.", "Holes, at the zone-boundary point k = (0.5, 0.5, −0.5): the conductivity mass is 5.2, and α uses ⟨√m⟩² = 5.8, over 2 bands. Summed over the polar modes, α is 7.82, and with a mean phonon of 60 meV the length √(ħ/2mω) is 3.3 Å. The polaron is bound by 563 meV, and its mass is 250. The bands' mixing, which is left out, would make the polaron heavier. By direction and band, the masses run from about 2.7 to 17 or more, so one mass stands for them only roughly. The polaron's binding and mass are unsure, since so strongly coupled a carrier may well trap itself and hop, which a large polaron's model doesn't describe. None of these numbers for the holes counts as a value, since in r²SCAN another valley at a point near k = (0.5, 0, 0), or a flat stretch of the band, lies within 0.05 eV of their edge, and the model leaves that out.", "The remaining notes are on the crystal's structure and ground state.", "Learned potentials relaxed some other structures of this formula and put them higher, and DFT didn't calculate them, so one may still be lower."]}, "run_times": {"this_property": ["Our DFT code, r²SCAN DFPT Γ-point phonons, permittivity and Born charges with their ground state (20 atoms, 36 k-points, 144-point k-mesh for the field's response in a reduced basis): 7.9 min on 16 vCPUs (AMD EPYC).", "Our DFT code, r²SCAN single point with band energies, 5 runs (20 atoms, 36 k-points): from 9 s (bands at 45 k-points) to 22 s (bands at 105 k-points) on 16 vCPUs, summing to 65 s.", "Together these used 2.4 vCPU-hours."]}}